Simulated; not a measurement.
{"material": "amorphous Hf₀.₈Al₀.₂O₁.₁₆N₀.₅ on 4H-SiC", "family": "amorphous insulators on GaN and silicon carbide", "design": {"channel": "4H-SiC", "host": "Hf", "guest": "Al", "share": 0.2, "nitrogen": 0.3}, "what": "one periodic stack of amorphous Hf₀.₈Al₀.₂O₁.₁₆N₀.₅ and 4H-SiC(0001), with two interfaces", "formula": "Al8Hf30C120H24N22O51Si120", "method": "Quenched from the melt with the learned potential PET-MAD, and partly relaxed in r²SCAN with the channel's inner planes held. The barriers use this stack's line-up, HSE06 edges for the channel, and dielectric-dependent PBE0 edges for the vibrating glass. The channel is two mirrored halves, whose backs are capped with hydrogen and face each other across a gap.", "check_against_measurements": {"summary": "Barriers for holes were compared with 18 photoemission values from three groups, mostly of simple oxides on GaN. A change of insulator within one group's values was 0.63 eV off, against 1.03 eV for predicting no change, but among the metal oxides alone it was hardly better than predicting no change. Barriers for electrons failed the same check (1.6 eV off, no better than no change), and oxynitrides, the interface's own dipole and the other properties are unchecked.", "properties": {"barrier for holes": {"bar": "missed, with an error in a change of 0.63 eV, where 0.5 was allowed and predicting no change gives 1.03", "least_change_taken_as_resolved": "0.65 eV"}}, "failed": {"barrier for electrons": "an error in a change of 1.63 eV, against a bar of 0.50 and 1.60 for predicting no change"}}, "known_limit": "Against 12 measured cases on GaN and SiC, ten of this method's conduction edges were within about 0.8 eV, as often high as low. MgO's was about 3 eV too low, and that of an oxide of Al and Ti 1.5 eV too high. So a change in the barrier for electrons between insulators was no better than predicting none.", "caveats": ["By our own rule, a cell is partly crystallised if its cations' strongest Bragg peak is over half a perfect crystal's. Glassy ones have 0.15 to 0.4 of it, and some lie between.", "The hybrid's gaps of these glasses can miss those of real films by about 2 eV either way. Silica's is 9.9 eV against a measured 8.9 (Afanas'ev and Stesmans, 2000), and MgO's barriers on GaN are 2.3 eV for holes and 0.1 for electrons, against a measured 1.2 and 2.8 (Supardan and colleagues, 2019)."], "against_photoemission": "This very pair wasn't compared. In the check's HfO₂ on 4H-SiC, the insulator's conduction edge over the channel's valence edge is 0.23 eV above one group's measured value, and the barrier for holes is 0.57 eV above one group's measured value. Nitrogen moves the valence edge, and this design may miss by another amount.", "quench_ps": 13.8, "partly_crystallised": false, "strongest_bragg_peak_of_the_cations": 0.317, "barriers_ev": {"electrons": -0.028, "holes": 1.209}, "r2scan_gap_at_one_k_point_ev": 2.808, "largest_force_left_ev_angstrom": 0.107, "structure_from_learned_potential": {"lattice_angstrom": [[9.228, 5.328, 0.0], [-9.228, 5.328, 0.0], [0.0, 0.0, 43.639]], "sites_fractional": [["Si", 0.0013, 0.5036, 0.6268], ["Si", 0.1694, 0.837, 0.627], ["Si", 0.004, 0.0027, 0.6293], ["Si", 0.1686, 0.3343, 0.6271], ["Si", 0.3359, 0.6721, 0.6285], ["Si", 0.3357, 0.171, 0.6284], ["Si", 0.5073, 0.5075, 0.6296], ["Si", 0.6688, 0.8398, 0.629], ["Si", 0.5011, 0.0061, 0.6293], ["Si", 0.6696, 0.3408, 0.6294], ["Si", 0.8394, 0.6737, 0.629], ["Si", 0.8388, 0.1704, 0.6283], ["C", 0.1696, 0.6694, 0.6131], ["C", 0.3367, 0.0052, 0.6135], ["C", 0.1691, 0.1693, 0.6137], ["C", 0.3376, 0.5039, 0.615], ["C", 0.5021, 0.8389, 0.6142], ["C", 0.5033, 0.3395, 0.6146], ["C", 0.6705, 0.673, 0.6147], ["C", 0.8361, 0.003, 0.6143], ["C", 0.6704, 0.1726, 0.6154], ["C", 0.8341, 0.5039, 0.614], ["C", 0.0027, 0.8372, 0.6131], ["C", 0.0026, 0.3358, 0.6132], ["Si", 0.1673, 0.6672, 0.5701], ["Si", 0.334, 0.0009, 0.5704], ["Si", 0.1669, 0.1666, 0.5704], ["Si", 0.3344, 0.5007, 0.5707], ["Si", 0.5002, 0.8345, 0.5707], ["Si", 0.5007, 0.3347, 0.5708], ["Si", 0.6673, 0.6679, 0.5709], ["Si", 0.8336, 0.0, 0.5707], ["Si", 0.6672, 0.1678, 0.571], ["Si", 0.833, 0.5005, 0.5705], ["Si", 0.0001, 0.834, 0.5704], ["Si", 0.0001, 0.3332, 0.5701], ["C", 0.1667, 0.5, 0.556], ["C", 0.3333, 0.8333, 0.556], ["C", 0.1667, 1.0, 0.556], ["C", 0.3333, 0.3333, 0.556], ["C", 0.5, 0.6667, 0.556], ["C", 0.5, 0.1667, 0.556], ["C", 0.6667, 0.5, 0.556], ["C", 0.8333, 0.8333, 0.556], ["C", 0.6667, 1.0, 0.556], ["C", 0.8333, 0.3333, 0.556], ["C", 0.0, 0.6667, 0.556], ["C", 0.0, 0.1667, 0.556], ["Si", 0.1667, 0.5, 0.5126], ["Si", 0.3333, 0.8333, 0.5126], ["Si", 0.1667, 1.0, 0.5126], ["Si", 0.3333, 0.3333, 0.5126], ["Si", 0.5, 0.6667, 0.5126], ["Si", 0.5, 0.1667, 0.5126], ["Si", 0.6667, 0.5, 0.5126], ["Si", 0.8333, 0.8333, 0.5126], ["Si", 0.6667, 1.0, 0.5126], ["Si", 0.8333, 0.3333, 0.5126], ["Si", 0.0, 0.6667, 0.5126], ["Si", 0.0, 0.1667, 0.5126], ["C", 0.1667, 0.6667, 0.4981], ["C", 0.3333, 0.0, 0.4981], ["C", 0.1667, 0.1667, 0.4981], ["C", 0.3333, 0.5, 0.4981], ["C", 0.5, 0.8333, 0.4981], ["C", 0.5, 0.3333, 0.4981], ["C", 0.6667, 0.6667, 0.4981], ["C", 0.8333, 0.0, 0.4981], ["C", 0.6667, 0.1667, 0.4981], ["C", 0.8333, 0.5, 0.4981], ["C", 0.0, 0.8333, 0.4981], ["C", 0.0, 0.3333, 0.4981], ["Si", 0.1667, 0.6667, 0.4549], ["Si", 0.3333, 0.0, 0.4549], ["Si", 0.1667, 0.1667, 0.4549], ["Si", 0.3333, 0.5, 0.4549], ["Si", 0.5, 0.8333, 0.4549], ["Si", 0.5, 0.3333, 0.4549], ["Si", 0.6667, 0.6667, 0.4549], ["Si", 0.8333, 0.0, 0.4549], ["Si", 0.6667, 0.1667, 0.4549], ["Si", 0.8333, 0.5, 0.4549], ["Si", 0.0, 0.8333, 0.4549], ["Si", 0.0, 0.3333, 0.4549], ["C", 1.0, 0.5, 0.4406], ["C", 0.1667, 0.8333, 0.4406], ["C", 0.0, 0.0, 0.4406], ["C", 0.1667, 0.3333, 0.4406], ["C", 0.3333, 0.6667, 0.4406], ["C", 0.3333, 0.1667, 0.4406], ["C", 0.5, 0.5, 0.4406], ["C", 0.6667, 0.8333, 0.4406], ["C", 0.5, 1.0, 0.4406], ["C", 0.6667, 0.3333, 0.4406], ["C", 0.8333, 0.6667, 0.4406], ["C", 0.8333, 0.1667, 0.4406], ["Si", 1.0, 0.5, 0.3972], ["Si", 0.1667, 0.8333, 0.3972], ["Si", 0.0, 0.0, 0.3972], ["Si", 0.1667, 0.3333, 0.3972], ["Si", 0.3333, 0.6667, 0.3972], ["Si", 0.3333, 0.1667, 0.3972], ["Si", 0.5, 0.5, 0.3972], ["Si", 0.6667, 0.8333, 0.3972], ["Si", 0.5, 1.0, 0.3972], ["Si", 0.6667, 0.3333, 0.3972], ["Si", 0.8333, 0.6667, 0.3972], ["Si", 0.8333, 0.1667, 0.3972], ["C", 0.1667, 0.6667, 0.3827], ["C", 0.3333, 0.0, 0.3827], ["C", 0.1667, 0.1667, 0.3827], ["C", 0.3333, 0.5, 0.3827], ["C", 0.5, 0.8333, 0.3827], ["C", 0.5, 0.3333, 0.3827], ["C", 0.6667, 0.6667, 0.3827], ["C", 0.8333, 0.0, 0.3827], ["C", 0.6667, 0.1667, 0.3827], ["C", 0.8333, 0.5, 0.3827], ["C", 0.0, 0.8333, 0.3827], ["C", 0.0, 0.3333, 0.3827], ["H", 0.1667, 0.6667, 0.3582], ["H", 0.3333, 0.0, 0.3582], ["H", 0.1667, 0.1667, 0.3582], ["H", 0.3333, 0.5, 0.3582], ["H", 0.5, 0.8333, 0.3582], ["H", 0.5, 0.3333, 0.3582], ["H", 0.6667, 0.6667, 0.3582], ["H", 0.8333, 0.0, 0.3582], ["H", 0.6667, 0.1667, 0.3582], ["H", 0.8333, 0.5, 0.3582], ["H", 0.0, 0.8333, 0.3582], ["H", 0.0, 0.3333, 0.3582], ["Si", 0.0003, 0.5016, 0.9965], ["Si", 0.1665, 0.8323, 0.9984], ["Si", 0.9975, 1.0, 0.0013], ["Si", 0.1654, 0.3308, 0.9994], ["Si", 0.3334, 0.6613, 0.998], ["Si", 0.3325, 0.1675, 0.0006], ["Si", 0.5014, 0.4999, 0.0015], ["Si", 0.6669, 0.8267, 0.0036], ["Si", 0.4983, 0.9992, 0.9982], ["Si", 0.6673, 0.3295, 0.9999], ["Si", 0.8337, 0.6628, 0.9999], ["Si", 0.8271, 0.1612, 0.998], ["C", 0.1674, 0.665, 0.0123], ["C", 0.332, 0.9982, 0.0137], ["C", 0.1656, 0.1661, 0.0148], ["C", 0.3333, 0.4983, 0.0145], ["C", 0.4978, 0.8309, 0.0135], ["C", 0.5017, 0.333, 0.0142], ["C", 0.6685, 0.6617, 0.0162], ["C", 0.8308, 0.9989, 0.015], ["C", 0.6634, 0.163, 0.0143], ["C", 0.8347, 0.4972, 0.0136], ["C", 0.0001, 0.8314, 0.0141], ["C", 0.997, 0.332, 0.0118], ["Si", 0.1666, 0.6661, 0.0567], ["Si", 0.333, 0.9993, 0.0572], ["Si", 0.1665, 0.1667, 0.0578], ["Si", 0.3332, 0.5001, 0.0577], ["Si", 0.4988, 0.8331, 0.0573], ["Si", 0.5005, 0.3333, 0.0578], ["Si", 0.6672, 0.6655, 0.0587], ["Si", 0.8331, 0.0006, 0.058], ["Si", 0.666, 0.1658, 0.0574], ["Si", 0.8341, 0.4994, 0.0573], ["Si", 0.0003, 0.8328, 0.0575], ["Si", 0.9991, 0.3335, 0.0564], ["C", 0.1667, 0.5, 0.072], ["C", 0.3333, 0.8333, 0.072], ["C", 0.1667, 1.0, 0.072], ["C", 0.3333, 0.3333, 0.072], ["C", 0.5, 0.6667, 0.072], ["C", 0.5, 0.1667, 0.072], ["C", 0.6667, 0.5, 0.072], ["C", 0.8333, 0.8333, 0.072], ["C", 0.6667, 1.0, 0.072], ["C", 0.8333, 0.3333, 0.072], ["C", 0.0, 0.6667, 0.072], ["C", 0.0, 0.1667, 0.072], ["Si", 0.1667, 0.5, 0.1154], ["Si", 0.3333, 0.8333, 0.1154], ["Si", 0.1667, 1.0, 0.1154], ["Si", 0.3333, 0.3333, 0.1154], ["Si", 0.5, 0.6667, 0.1154], ["Si", 0.5, 0.1667, 0.1154], ["Si", 0.6667, 0.5, 0.1154], ["Si", 0.8333, 0.8333, 0.1154], ["Si", 0.6667, 1.0, 0.1154], ["Si", 0.8333, 0.3333, 0.1154], ["Si", 0.0, 0.6667, 0.1154], ["Si", 0.0, 0.1667, 0.1154], ["C", 0.1667, 0.6667, 0.1298], ["C", 0.3333, 0.0, 0.1298], ["C", 0.1667, 0.1667, 0.1298], ["C", 0.3333, 0.5, 0.1298], ["C", 0.5, 0.8333, 0.1298], ["C", 0.5, 0.3333, 0.1298], ["C", 0.6667, 0.6667, 0.1298], ["C", 0.8333, 0.0, 0.1298], ["C", 0.6667, 0.1667, 0.1298], ["C", 0.8333, 0.5, 0.1298], ["C", 0.0, 0.8333, 0.1298], ["C", 0.0, 0.3333, 0.1298], ["Si", 0.1667, 0.6667, 0.1731], ["Si", 0.3333, 0.0, 0.1731], ["Si", 0.1667, 0.1667, 0.1731], ["Si", 0.3333, 0.5, 0.1731], ["Si", 0.5, 0.8333, 0.1731], ["Si", 0.5, 0.3333, 0.1731], ["Si", 0.6667, 0.6667, 0.1731], ["Si", 0.8333, 0.0, 0.1731], ["Si", 0.6667, 0.1667, 0.1731], ["Si", 0.8333, 0.5, 0.1731], ["Si", 0.0, 0.8333, 0.1731], ["Si", 0.0, 0.3333, 0.1731], ["C", 1.0, 0.5, 0.1874], ["C", 0.1667, 0.8333, 0.1874], ["C", 0.0, 0.0, 0.1874], ["C", 0.1667, 0.3333, 0.1874], ["C", 0.3333, 0.6667, 0.1874], ["C", 0.3333, 0.1667, 0.1874], ["C", 0.5, 0.5, 0.1874], ["C", 0.6667, 0.8333, 0.1874], ["C", 0.5, 1.0, 0.1874], ["C", 0.6667, 0.3333, 0.1874], ["C", 0.8333, 0.6667, 0.1874], ["C", 0.8333, 0.1667, 0.1874], ["Si", 1.0, 0.5, 0.2308], ["Si", 0.1667, 0.8333, 0.2308], ["Si", 0.0, 0.0, 0.2308], ["Si", 0.1667, 0.3333, 0.2308], ["Si", 0.3333, 0.6667, 0.2308], ["Si", 0.3333, 0.1667, 0.2308], ["Si", 0.5, 0.5, 0.2308], ["Si", 0.6667, 0.8333, 0.2308], ["Si", 0.5, 1.0, 0.2308], ["Si", 0.6667, 0.3333, 0.2308], ["Si", 0.8333, 0.6667, 0.2308], ["Si", 0.8333, 0.1667, 0.2308], ["C", 0.1667, 0.6667, 0.2452], ["C", 0.3333, 0.0, 0.2452], ["C", 0.1667, 0.1667, 0.2452], ["C", 0.3333, 0.5, 0.2452], ["C", 0.5, 0.8333, 0.2452], ["C", 0.5, 0.3333, 0.2452], ["C", 0.6667, 0.6667, 0.2452], ["C", 0.8333, 0.0, 0.2452], ["C", 0.6667, 0.1667, 0.2452], ["C", 0.8333, 0.5, 0.2452], ["C", 0.0, 0.8333, 0.2452], ["C", 0.0, 0.3333, 0.2452], ["H", 0.1667, 0.6667, 0.2698], ["H", 0.3333, 0.0, 0.2698], ["H", 0.1667, 0.1667, 0.2698], ["H", 0.3333, 0.5, 0.2698], ["H", 0.5, 0.8333, 0.2698], ["H", 0.5, 0.3333, 0.2698], ["H", 0.6667, 0.6667, 0.2698], ["H", 0.8333, 0.0, 0.2698], ["H", 0.6667, 0.1667, 0.2698], ["H", 0.8333, 0.5, 0.2698], ["H", 0.0, 0.8333, 0.2698], ["H", 0.0, 0.3333, 0.2698], ["O", 0.1795, 0.3391, 0.9625], ["Hf", 0.8002, 0.9944, 0.8826], ["O", 0.8453, 0.1635, 0.6665], ["O", 0.1496, 0.0202, 0.9111], ["Hf", 0.2317, 0.7774, 0.8088], ["N", 0.4756, 0.1462, 0.8986], ["O", 0.6801, 0.3263, 0.9617], ["O", 0.4914, 0.3387, 0.8404], ["O", 0.0416, 0.8332, 0.7238], ["O", 0.3769, 0.7451, 0.8448], ["O", 0.9645, 0.1354, 0.8153], ["Hf", 0.7687, 0.1451, 0.8115], ["O", 0.2002, 0.3952, 0.7798], ["N", 0.9133, 0.9046, 0.8624], ["Hf", 0.4947, 0.3449, 0.8891], ["Hf", 0.4621, 0.9398, 0.8759], ["N", 0.1693, 0.8371, 0.666], ["N", 0.0235, 0.3344, 0.7206], ["O", 0.529, 0.5282, 0.6685], ["Hf", 0.6825, 0.034, 0.6954], ["O", 0.1617, 0.6491, 0.7217], ["O", 0.1143, 0.5155, 0.8945], ["O", 0.0608, 0.819, 0.825], ["Al", 0.8038, 0.4793, 0.9373], ["O", 0.8486, 0.5205, 0.7291], ["O", 0.3496, 0.1824, 0.6657], ["Al", 0.0135, 0.8423, 0.6823], ["Hf", 0.9134, 0.5094, 0.8172], ["O", 0.9879, 0.9981, 0.9643], ["N", 0.0627, 0.6309, 0.7788], ["Hf", 0.6957, 0.3293, 0.7551], ["O", 0.8435, 0.014, 0.7202], ["Hf", 0.1926, 0.0275, 0.752], ["Hf", 0.7772, 0.8681, 0.7542], ["O", 0.4083, 0.7843, 0.787], ["Hf", 0.1897, 0.6728, 0.9292], ["O", 0.4097, 0.7555, 0.9029], ["O", 0.8851, 0.3371, 0.7828], ["Hf", 0.145, 0.491, 0.6904], ["Hf", 0.1814, 0.2719, 0.8179], ["N", 0.1638, 0.8332, 0.9577], ["Hf", 0.5011, 0.9813, 0.7613], ["O", 0.9994, 0.5236, 0.9577], ["Hf", 0.6166, 0.5276, 0.8161], ["O", 0.3632, 0.398, 0.9083], ["O", 0.9462, 0.1922, 0.8882], ["Hf", 0.3164, 0.8384, 0.6926], ["N", 0.5028, 0.0147, 0.6696], ["O", 0.987, 0.9577, 0.7691], ["O", 0.6771, 0.6901, 0.7239], ["Al", 0.6857, 0.177, 0.9366], ["O", 0.6446, 0.0261, 0.9077], ["O", 0.7534, 0.7731, 0.8001], ["O", 0.204, 0.1899, 0.725], ["Hf", 0.7725, 0.6884, 0.8786], ["Hf", 0.7091, 0.535, 0.6978], ["Al", 0.6665, 0.6443, 0.9408], ["O", 0.5036, 0.5104, 0.9628], ["N", 0.6747, 0.5113, 0.9101], ["Hf", 0.4872, 0.1874, 0.6965], ["N", 0.5009, 0.0034, 0.9577], ["N", 0.2994, 0.2149, 0.7836], ["O", 0.1863, 0.0999, 0.8392], ["Hf", 0.5494, 0.8464, 0.9372], ["N", 0.7146, 0.8003, 0.9114], ["O", 0.5984, 0.6587, 0.8479], ["Hf", 0.5653, 0.7974, 0.8172], ["N", 0.5898, 0.1673, 0.7924], ["Hf", 0.3363, 0.0386, 0.9337], ["O", 0.7407, 0.4828, 0.7888], ["Hf", 0.503, 0.6742, 0.6964], ["O", 0.7976, 0.5705, 0.8438], ["N", 0.3386, 0.6737, 0.6687], ["N", 0.3381, 0.6496, 0.9569], ["Hf", 0.0749, 0.4484, 0.7591], ["Al", 0.9355, 0.3481, 0.8849], ["O", 0.6602, 0.3509, 0.6685], ["O", 0.9734, 0.7376, 0.8977], ["O", 0.3404, 0.5147, 0.7209], ["Al", 0.2326, 0.575, 0.8605], ["O", 0.4937, 0.539, 0.7835], ["Al", 0.0209, 0.6715, 0.7399], ["O", 0.6594, 0.7938, 0.9668], ["Hf", 0.1309, 0.9199, 0.8706], ["O", 0.8116, 0.341, 0.9131], ["N", 0.6418, 0.1524, 0.727], ["O", 0.8031, 0.1469, 0.9612], ["Hf", 0.0368, 0.1631, 0.698], ["O", 0.1596, 0.3303, 0.6655], ["O", 0.1071, 0.6028, 0.8386], ["N", 0.6849, 0.9651, 0.7805], ["Hf", 0.3747, 0.3873, 0.7517], ["O", 0.5144, 0.851, 0.7211], ["N", 0.3018, 0.9609, 0.7812], ["Hf", 0.9947, 0.8526, 0.9385], ["O", 0.3407, 0.1772, 0.9635], ["O", 0.3456, 0.0061, 0.723], ["Al", 0.3326, 0.4587, 0.9429], ["O", 0.2428, 0.4291, 0.8463], ["O", 0.6549, 0.8453, 0.6673], ["Hf", 0.3938, 0.1351, 0.8126], ["O", 0.0009, 0.4956, 0.6639], ["N", 0.8276, 0.6535, 0.9599], ["O", 0.3326, 0.9644, 0.8438], ["N", 0.6556, 0.9812, 0.846], ["O", 0.254, 0.8525, 0.8981], ["N", 0.5389, 0.3555, 0.7298], ["Hf", 0.9557, 0.9269, 0.8172], ["N", 0.0124, 0.0035, 0.6684], ["O", 0.8665, 0.3313, 0.8446], ["N", 0.8492, 0.679, 0.6684]]}, "structure_after_r2scan": {"lattice_angstrom": [[9.228, 5.328, 0.0], [-9.228, 5.328, 0.0], [0.0, 0.0, 43.639]], "sites_fractional": [["Si", 0.9996, 0.5014, 0.6267], ["Si", 0.1674, 0.8353, 0.6267], ["Si", 0.002, 0.001, 0.629], ["Si", 0.1663, 0.3322, 0.627], ["Si", 0.3337, 0.6701, 0.6284], ["Si", 0.3338, 0.1694, 0.6279], ["Si", 0.5052, 0.5056, 0.6292], ["Si", 0.6667, 0.8378, 0.6288], ["Si", 0.4992, 0.0042, 0.6292], ["Si", 0.6674, 0.3386, 0.6292], ["Si", 0.8373, 0.6714, 0.6287], ["Si", 0.8367, 0.1684, 0.6282], ["C", 0.1676, 0.6677, 0.613], ["C", 0.335, 0.0037, 0.6133], ["C", 0.1675, 0.1681, 0.6135], ["C", 0.3356, 0.5019, 0.6151], ["C", 0.5003, 0.8372, 0.6141], ["C", 0.5018, 0.3379, 0.6144], ["C", 0.6688, 0.6714, 0.6145], ["C", 0.8342, 0.0014, 0.6141], ["C", 0.6688, 0.1711, 0.6154], ["C", 0.8326, 0.5019, 0.614], ["C", 0.001, 0.8356, 0.6129], ["C", 0.0007, 0.3341, 0.6132], ["Si", 0.167, 0.6669, 0.5701], ["Si", 0.3337, 0.0006, 0.5704], ["Si", 0.1666, 0.1664, 0.5704], ["Si", 0.334, 0.5003, 0.5708], ["Si", 0.4997, 0.8341, 0.5707], ["Si", 0.5005, 0.3345, 0.5707], ["Si", 0.6671, 0.6677, 0.5708], ["Si", 0.8334, 0.9997, 0.5707], ["Si", 0.6669, 0.1675, 0.571], ["Si", 0.8327, 0.5001, 0.5705], ["Si", 0.9998, 0.8337, 0.5703], ["Si", 0.9998, 0.3329, 0.5701], ["C", 0.1667, 0.5, 0.556], ["C", 0.3333, 0.8333, 0.556], ["C", 0.1667, 1.0, 0.556], ["C", 0.3333, 0.3333, 0.556], ["C", 0.5, 0.6667, 0.556], ["C", 0.5, 0.1667, 0.556], ["C", 0.6667, 0.5, 0.556], ["C", 0.8333, 0.8333, 0.556], ["C", 0.6667, 1.0, 0.556], ["C", 0.8333, 0.3333, 0.556], ["C", 0.0, 0.6667, 0.556], ["C", 0.0, 0.1667, 0.556], ["Si", 0.1667, 0.5, 0.5126], ["Si", 0.3333, 0.8333, 0.5126], ["Si", 0.1667, 1.0, 0.5126], ["Si", 0.3333, 0.3333, 0.5126], ["Si", 0.5, 0.6667, 0.5126], ["Si", 0.5, 0.1667, 0.5126], ["Si", 0.6667, 0.5, 0.5126], ["Si", 0.8333, 0.8333, 0.5126], ["Si", 0.6667, 1.0, 0.5126], ["Si", 0.8333, 0.3333, 0.5126], ["Si", 0.0, 0.6667, 0.5126], ["Si", 0.0, 0.1667, 0.5126], ["C", 0.1667, 0.6667, 0.4981], ["C", 0.3333, 0.0, 0.4981], ["C", 0.1667, 0.1667, 0.4981], ["C", 0.3333, 0.5, 0.4981], ["C", 0.5, 0.8333, 0.4981], ["C", 0.5, 0.3333, 0.4981], ["C", 0.6667, 0.6667, 0.4981], ["C", 0.8333, 0.0, 0.4981], ["C", 0.6667, 0.1667, 0.4981], ["C", 0.8333, 0.5, 0.4981], ["C", 0.0, 0.8333, 0.4981], ["C", 0.0, 0.3333, 0.4981], ["Si", 0.1667, 0.6667, 0.4549], ["Si", 0.3333, 0.0, 0.4549], ["Si", 0.1667, 0.1667, 0.4549], ["Si", 0.3333, 0.5, 0.4549], ["Si", 0.5, 0.8333, 0.4549], ["Si", 0.5, 0.3333, 0.4549], ["Si", 0.6667, 0.6667, 0.4549], ["Si", 0.8333, 0.0, 0.4549], ["Si", 0.6667, 0.1667, 0.4549], ["Si", 0.8333, 0.5, 0.4549], ["Si", 0.0, 0.8333, 0.4549], ["Si", 0.0, 0.3333, 0.4549], ["C", 1.0, 0.5, 0.4406], ["C", 0.1667, 0.8333, 0.4406], ["C", 0.0, 0.0, 0.4406], ["C", 0.1667, 0.3333, 0.4406], ["C", 0.3333, 0.6667, 0.4406], ["C", 0.3333, 0.1667, 0.4406], ["C", 0.5, 0.5, 0.4406], ["C", 0.6667, 0.8333, 0.4406], ["C", 0.5, 1.0, 0.4406], ["C", 0.6667, 0.3333, 0.4406], ["C", 0.8333, 0.6667, 0.4406], ["C", 0.8333, 0.1667, 0.4406], ["Si", 1.0, 0.5, 0.3972], ["Si", 0.1667, 0.8333, 0.3972], ["Si", 0.0, 0.0, 0.3972], ["Si", 0.1667, 0.3333, 0.3972], ["Si", 0.3333, 0.6667, 0.3972], ["Si", 0.3333, 0.1667, 0.3972], ["Si", 0.5, 0.5, 0.3972], ["Si", 0.6667, 0.8333, 0.3972], ["Si", 0.5, 1.0, 0.3972], ["Si", 0.6667, 0.3333, 0.3972], ["Si", 0.8333, 0.6667, 0.3972], ["Si", 0.8333, 0.1667, 0.3972], ["C", 0.1667, 0.6667, 0.3827], ["C", 0.3333, 0.0, 0.3827], ["C", 0.1667, 0.1667, 0.3827], ["C", 0.3333, 0.5, 0.3827], ["C", 0.5, 0.8333, 0.3827], ["C", 0.5, 0.3333, 0.3827], ["C", 0.6667, 0.6667, 0.3827], ["C", 0.8333, 0.0, 0.3827], ["C", 0.6667, 0.1667, 0.3827], ["C", 0.8333, 0.5, 0.3827], ["C", 0.0, 0.8333, 0.3827], ["C", 0.0, 0.3333, 0.3827], ["H", 0.1667, 0.6667, 0.3582], ["H", 0.3333, 0.0, 0.3582], ["H", 0.1667, 0.1667, 0.3582], ["H", 0.3333, 0.5, 0.3582], ["H", 0.5, 0.8333, 0.3582], ["H", 0.5, 0.3333, 0.3582], ["H", 0.6667, 0.6667, 0.3582], ["H", 0.8333, 0.0, 0.3582], ["H", 0.6667, 0.1667, 0.3582], ["H", 0.8333, 0.5, 0.3582], ["H", 0.0, 0.8333, 0.3582], ["H", 0.0, 0.3333, 0.3582], ["Si", 0.9991, 0.4999, 0.9967], ["Si", 0.1654, 0.831, 0.9983], ["Si", 0.9964, 0.9989, 0.0012], ["Si", 0.1639, 0.3294, 0.9996], ["Si", 0.3319, 0.6597, 0.9981], ["Si", 0.3315, 0.167, 0.0006], ["Si", 0.4997, 0.4987, 0.0017], ["Si", 0.6666, 0.8262, 0.0035], ["Si", 0.4979, 0.9994, 0.9982], ["Si", 0.6664, 0.3285, 0.0003], ["Si", 0.8313, 0.6607, 0.9998], ["Si", 0.827, 0.1603, 0.9983], ["C", 0.1663, 0.664, 0.0124], ["C", 0.3311, 0.9978, 0.0135], ["C", 0.1645, 0.1648, 0.0147], ["C", 0.3319, 0.4968, 0.0146], ["C", 0.4974, 0.8304, 0.0132], ["C", 0.5008, 0.3322, 0.0142], ["C", 0.6669, 0.6608, 0.0162], ["C", 0.8305, 0.998, 0.0151], ["C", 0.6633, 0.1627, 0.0144], ["C", 0.8336, 0.4962, 0.0137], ["C", 0.9986, 0.83, 0.0138], ["C", 0.9963, 0.331, 0.012], ["Si", 0.1665, 0.6659, 0.0567], ["Si", 0.3328, 0.9992, 0.0572], ["Si", 0.1662, 0.1664, 0.0578], ["Si", 0.3329, 0.4998, 0.0577], ["Si", 0.4987, 0.833, 0.0572], ["Si", 0.5004, 0.3332, 0.0577], ["Si", 0.667, 0.6652, 0.0586], ["Si", 0.833, 0.0004, 0.058], ["Si", 0.6658, 0.1656, 0.0575], ["Si", 0.8339, 0.4993, 0.0573], ["Si", 0.9999, 0.8325, 0.0574], ["Si", 0.9989, 0.3332, 0.0565], ["C", 0.1667, 0.5, 0.072], ["C", 0.3333, 0.8333, 0.072], ["C", 0.1667, 1.0, 0.072], ["C", 0.3333, 0.3333, 0.072], ["C", 0.5, 0.6667, 0.072], ["C", 0.5, 0.1667, 0.072], ["C", 0.6667, 0.5, 0.072], ["C", 0.8333, 0.8333, 0.072], ["C", 0.6667, 1.0, 0.072], ["C", 0.8333, 0.3333, 0.072], ["C", 0.0, 0.6667, 0.072], ["C", 0.0, 0.1667, 0.072], ["Si", 0.1667, 0.5, 0.1154], ["Si", 0.3333, 0.8333, 0.1154], ["Si", 0.1667, 1.0, 0.1154], ["Si", 0.3333, 0.3333, 0.1154], ["Si", 0.5, 0.6667, 0.1154], ["Si", 0.5, 0.1667, 0.1154], ["Si", 0.6667, 0.5, 0.1154], ["Si", 0.8333, 0.8333, 0.1154], ["Si", 0.6667, 1.0, 0.1154], ["Si", 0.8333, 0.3333, 0.1154], ["Si", 0.0, 0.6667, 0.1154], ["Si", 0.0, 0.1667, 0.1154], ["C", 0.1667, 0.6667, 0.1298], ["C", 0.3333, 0.0, 0.1298], ["C", 0.1667, 0.1667, 0.1298], ["C", 0.3333, 0.5, 0.1298], ["C", 0.5, 0.8333, 0.1298], ["C", 0.5, 0.3333, 0.1298], ["C", 0.6667, 0.6667, 0.1298], ["C", 0.8333, 0.0, 0.1298], ["C", 0.6667, 0.1667, 0.1298], ["C", 0.8333, 0.5, 0.1298], ["C", 0.0, 0.8333, 0.1298], ["C", 0.0, 0.3333, 0.1298], ["Si", 0.1667, 0.6667, 0.1731], ["Si", 0.3333, 0.0, 0.1731], ["Si", 0.1667, 0.1667, 0.1731], ["Si", 0.3333, 0.5, 0.1731], ["Si", 0.5, 0.8333, 0.1731], ["Si", 0.5, 0.3333, 0.1731], ["Si", 0.6667, 0.6667, 0.1731], ["Si", 0.8333, 0.0, 0.1731], ["Si", 0.6667, 0.1667, 0.1731], ["Si", 0.8333, 0.5, 0.1731], ["Si", 0.0, 0.8333, 0.1731], ["Si", 0.0, 0.3333, 0.1731], ["C", 1.0, 0.5, 0.1874], ["C", 0.1667, 0.8333, 0.1874], ["C", 0.0, 0.0, 0.1874], ["C", 0.1667, 0.3333, 0.1874], ["C", 0.3333, 0.6667, 0.1874], ["C", 0.3333, 0.1667, 0.1874], ["C", 0.5, 0.5, 0.1874], ["C", 0.6667, 0.8333, 0.1874], ["C", 0.5, 1.0, 0.1874], ["C", 0.6667, 0.3333, 0.1874], ["C", 0.8333, 0.6667, 0.1874], ["C", 0.8333, 0.1667, 0.1874], ["Si", 1.0, 0.5, 0.2308], ["Si", 0.1667, 0.8333, 0.2308], ["Si", 0.0, 0.0, 0.2308], ["Si", 0.1667, 0.3333, 0.2308], ["Si", 0.3333, 0.6667, 0.2308], ["Si", 0.3333, 0.1667, 0.2308], ["Si", 0.5, 0.5, 0.2308], ["Si", 0.6667, 0.8333, 0.2308], ["Si", 0.5, 1.0, 0.2308], ["Si", 0.6667, 0.3333, 0.2308], ["Si", 0.8333, 0.6667, 0.2308], ["Si", 0.8333, 0.1667, 0.2308], ["C", 0.1667, 0.6667, 0.2452], ["C", 0.3333, 0.0, 0.2452], ["C", 0.1667, 0.1667, 0.2452], ["C", 0.3333, 0.5, 0.2452], ["C", 0.5, 0.8333, 0.2452], ["C", 0.5, 0.3333, 0.2452], ["C", 0.6667, 0.6667, 0.2452], ["C", 0.8333, 0.0, 0.2452], ["C", 0.6667, 0.1667, 0.2452], ["C", 0.8333, 0.5, 0.2452], ["C", 0.0, 0.8333, 0.2452], ["C", 0.0, 0.3333, 0.2452], ["H", 0.1667, 0.6667, 0.2698], ["H", 0.3333, 0.0, 0.2698], ["H", 0.1667, 0.1667, 0.2698], ["H", 0.3333, 0.5, 0.2698], ["H", 0.5, 0.8333, 0.2698], ["H", 0.5, 0.3333, 0.2698], ["H", 0.6667, 0.6667, 0.2698], ["H", 0.8333, 0.0, 0.2698], ["H", 0.6667, 0.1667, 0.2698], ["H", 0.8333, 0.5, 0.2698], ["H", 0.0, 0.8333, 0.2698], ["H", 0.0, 0.3333, 0.2698], ["O", 0.1775, 0.3378, 0.9628], ["Hf", 0.7934, 0.9904, 0.8823], ["O", 0.8414, 0.1594, 0.6664], ["O", 0.1435, 0.0144, 0.9111], ["Hf", 0.2254, 0.7695, 0.8086], ["N", 0.4646, 0.1414, 0.8975], ["O", 0.6783, 0.3235, 0.9621], ["O", 0.4799, 0.3304, 0.8401], ["O", 0.0357, 0.8283, 0.7234], ["O", 0.3705, 0.7374, 0.845], ["O", 0.9572, 0.128, 0.8146], ["Hf", 0.7627, 0.1401, 0.8111], ["O", 0.1917, 0.3875, 0.7797], ["N", 0.9043, 0.8976, 0.8624], ["Hf", 0.4865, 0.3414, 0.8888], ["Hf", 0.4558, 0.9333, 0.8757], ["N", 0.1661, 0.834, 0.6657], ["N", 0.0208, 0.3307, 0.7207], ["O", 0.5264, 0.5258, 0.6681], ["Hf", 0.6784, 0.0311, 0.6953], ["O", 0.1575, 0.6461, 0.7215], ["O", 0.1074, 0.5114, 0.8939], ["O", 0.0492, 0.8037, 0.826], ["Al", 0.7954, 0.4743, 0.9371], ["O", 0.843, 0.5155, 0.7287], ["O", 0.3454, 0.1786, 0.6652], ["Al", 0.0098, 0.8389, 0.682], ["Hf", 0.9057, 0.5058, 0.8173], ["O", 0.9857, 0.9949, 0.9642], ["N", 0.055, 0.6269, 0.7785], ["Hf", 0.6904, 0.3252, 0.7547], ["O", 0.8392, 0.0097, 0.7204], ["Hf", 0.187, 0.0213, 0.7518], ["Hf", 0.7722, 0.8625, 0.754], ["O", 0.4017, 0.7774, 0.7869], ["Hf", 0.1854, 0.6683, 0.9292], ["O", 0.4049, 0.753, 0.9033], ["O", 0.88, 0.3327, 0.7829], ["Hf", 0.1423, 0.4869, 0.6904], ["Hf", 0.1743, 0.2635, 0.8172], ["N", 0.1627, 0.8311, 0.9575], ["Hf", 0.4957, 0.9758, 0.761], ["O", 0.9998, 0.5216, 0.9579], ["Hf", 0.6073, 0.5197, 0.8161], ["O", 0.3592, 0.3988, 0.9085], ["O", 0.9383, 0.1878, 0.8877], ["Hf", 0.3097, 0.8339, 0.6926], ["N", 0.4986, 0.0108, 0.6695], ["O", 0.9812, 0.9492, 0.7692], ["O", 0.6728, 0.686, 0.7237], ["Al", 0.6846, 0.1734, 0.9377], ["O", 0.6389, 0.0232, 0.9077], ["O", 0.746, 0.7666, 0.7999], ["O", 0.2001, 0.1831, 0.7246], ["Hf", 0.765, 0.683, 0.8786], ["Hf", 0.706, 0.5322, 0.6972], ["Al", 0.6627, 0.6415, 0.9409], ["O", 0.5007, 0.5099, 0.9629], ["N", 0.6676, 0.5059, 0.9104], ["Hf", 0.4811, 0.183, 0.6961], ["N", 0.5004, 0.0049, 0.9576], ["N", 0.2928, 0.2076, 0.7833], ["O", 0.1743, 0.0864, 0.8377], ["Hf", 0.5456, 0.8436, 0.9376], ["N", 0.7032, 0.7937, 0.9112], ["O", 0.5917, 0.6522, 0.8478], ["Hf", 0.5594, 0.7918, 0.817], ["N", 0.584, 0.1612, 0.7918], ["Hf", 0.3335, 0.0375, 0.9338], ["O", 0.7327, 0.4765, 0.789], ["Hf", 0.4999, 0.6715, 0.696], ["O", 0.7858, 0.5601, 0.8446], ["N", 0.3349, 0.671, 0.6686], ["N", 0.3362, 0.6487, 0.9571], ["Hf", 0.069, 0.444, 0.7591], ["Al", 0.928, 0.3441, 0.8847], ["O", 0.6556, 0.3473, 0.6683], ["O", 0.9664, 0.7328, 0.8979], ["O", 0.3375, 0.5108, 0.7204], ["Al", 0.2265, 0.5653, 0.86], ["O", 0.4854, 0.5294, 0.7833], ["Al", 0.015, 0.6666, 0.7395], ["O", 0.6601, 0.7943, 0.9667], ["Hf", 0.1257, 0.9147, 0.8707], ["O", 0.8065, 0.3364, 0.9136], ["N", 0.6361, 0.1479, 0.7268], ["O", 0.8027, 0.1439, 0.9616], ["Hf", 0.0314, 0.1576, 0.6979], ["O", 0.1548, 0.3262, 0.6655], ["O", 0.1023, 0.5892, 0.8371], ["N", 0.6785, 0.9591, 0.7805], ["Hf", 0.3687, 0.3811, 0.751], ["O", 0.5113, 0.847, 0.7208], ["N", 0.2957, 0.9543, 0.7812], ["Hf", 0.9919, 0.8489, 0.9387], ["O", 0.339, 0.1764, 0.9633], ["O", 0.3402, 0.0007, 0.7229], ["Al", 0.3296, 0.4579, 0.9434], ["O", 0.2381, 0.4199, 0.8461], ["O", 0.6518, 0.8413, 0.667], ["Hf", 0.3882, 0.1275, 0.8122], ["O", 0.9999, 0.4929, 0.6638], ["N", 0.8236, 0.6489, 0.9597], ["O", 0.3253, 0.9569, 0.8437], ["N", 0.6474, 0.9754, 0.8458], ["O", 0.2477, 0.8475, 0.8982], ["N", 0.5342, 0.3508, 0.7293], ["Hf", 0.9503, 0.9185, 0.8171], ["N", 0.0094, 0.0006, 0.668], ["O", 0.8566, 0.3264, 0.8449], ["N", 0.8461, 0.6754, 0.6681]]}, "definitions": "The barrier for holes is the channel's valence edge less the insulator's, and that for electrons is the insulator's conduction edge less the channel's. By our own rule, the glass's valence edge passes over one filled level for every 20 anions, which in oxides usually puts it 0.2 to 0.7 eV under the highest, and with nitrogen can put it further. Its conduction edge passes over up to as many empty levels that are spread over fewer than ten atoms.", "run_times": ["r²SCAN and HSE06 on the channel's crystal (8 atoms): 8 s on 16 vCPUs (Intel Xeon).", "melt, quench and vibrations of the glass with PET-MAD, 6 runs (106 atoms): 945 to 2,847 s each on 4 vCPUs (AMD EPYC, Intel Xeon).", "r²SCAN relaxation of the glass in the DFT code, 6 runs (106 atoms): 215 to 670 s each on 16 vCPUs (AMD EPYC, Intel Xeon).", "levels of the glass in the DFT code, once with HSE06 and twice with dielectric-dependent PBE0, 6 runs (106 atoms): 436 to 1,176 s each on 16 vCPUs (AMD EPYC, Intel Xeon).", "melt and quench of the insulator on the channel with PET-MAD, 10 runs (279 atoms): 593 to 1,929 s each on 16 vCPUs (AMD EPYC, Intel Xeon).", "r²SCAN relaxation of the stack in the DFT code, 10 runs (375 atoms): 245 to 558 s each on 16 vCPUs (AMD EPYC, Intel Xeon)."]}